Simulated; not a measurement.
{"material": "amorphous Sn₃₆Zr₂₆Mg₂₀Ga₁₈ oxide", "nominal_atomic_percent": {"Ga": 6.64, "Mg": 7.38, "O": 63.1, "Sn": 13.28, "Zr": 9.59}, "how_its_cells_were_made": "The learned potential PET-MAD-S 1.6 cooled 6 melts of about 99 atoms (starting temperature 3700 to 4300 K) at 81 to 94 K/ps, with its pressure corrected to DFT's, to 45% of their starting temperature, and then to 300 K in a few ps. VASP, in r²SCAN+rVV10 without spin, then relaxed each glass's atoms and volume at 0 K. Springs kept the hot anions from pairing. So fast a quench leaves more disorder than a real glass has, and the composition may really crystallise or unmix.", "cells": 6, "density": {"method": "The volume that VASP's r²SCAN+rVV10 gave after the learned potential's quench.", "known_error": "It was 4% from the measured density (root mean square) in 45 oxide glasses and dense films.", "g_per_cm3": 5.44}, "thermal_conductivity": {"method": "Calculated by the harmonic theory of Allen and Feldman, in r²SCAN+rVV10 without spin, by our plane-wave PAW DFT code. That relaxed each cell's atoms again at its volume, to 0.003 eV/Å, and found its force constants by perturbation theory, at 500 eV and Γ. They were interpolated to 4×4×4 wavevectors, with the long-ranged forces of the Born charges. A mode's diffusivity sums its couplings to the others by the heat flux, and we gave that sum's delta function a Gaussian's standard deviation of 1.1 to 1.2 meV, which is four spacings of the lower half of the modes. The modes have Bose–Einstein statistics, and the structure is frozen at every temperature. Anharmonicity, the long free paths of sound waves, any electrons' heat and a film's interfaces are left out.", "known_error": "It usually reads low, and it failed its check on films. For about 55 bulk oxide glasses at room temperature, it gave a median 0.8 of the measured value, and 0.65 to 1.1 for eight in ten. About a quarter of those were measured as diffusivities, which we multiplied by our own heat capacities. For 19 oxide and nitride films the median was 0.8 too, but that range was 0.5 to 1.6, and it predicted the changes between one laboratory's films no better than assuming none. In–Zn and In–Ga–Zn oxides read 0.45 to 0.75, and no oxide of Hf or Zr could be checked. Other temperatures are nearly unchecked, and the cold values can be much lower still, as Si₃N₄'s was at 100 K.", "numerical_tests": "In tests on three to fourteen oxide cells each, other k-points, a higher cutoff or HSE06 moved the value at 300 K by under 2%. Twice the atoms moved Al₂O₃'s by 2%, and SiO₂'s by −1 ± 8%. VASP's force constants, with our own sum, agreed within 3% in two cells.", "cautions": ["Some of these results are doubtful; see the notes after them."], "at_300_k_w_per_m_k": 0.905, "its_standard_error_over_the_cells": 0.01, "by_cell_at_300_k_w_per_m_k": {"1": 0.88, "2": 0.9, "3": 0.885, "4": 0.886, "5": 0.938, "6": 0.939}, "thermal_diffusivity_at_300_k_mm2_per_s": 0.364, "by_temperature_w_per_m_k": {"100 K": 0.456, "150 K": 0.632, "200 K": 0.756, "250 K": 0.843, "300 K": 0.905, "400 K": 0.98, "500 K": 1.02, "600 K": 1.05}, "notes_on_the_results": {"cautions": ["In cell 2, some interpolated modes away from Γ are imaginary, and are left out."]}}, "minimum_thermal_conductivity": {"method": "Cahill and Pohl's formula, for comparison, with the speeds of sound from Voigt's averages of VASP's r²SCAN+rVV10 elastic constants. For those a learned potential proposed how the ions follow a strain.", "known_error": "For about 75 oxides and nitrides, the value at 300 K was a median 1.0 times the measured one, and 0.7 to 1.6 for eight in ten. Such cells' Young's moduli average about a fifth under the measured ones, so the speeds are probably a tenth low.", "longitudinal_and_transverse_speeds_km_per_s": [5.62, 2.92], "at_300_k_w_per_m_k": 1.0, "at_high_temperature_w_per_m_k": 1.2}, "thermodynamics": {"method": "Our harmonic sums over the same r²SCAN+rVV10 modes of our DFT code, at constant volume.", "known_error": "They weren't checked against measurements. They leave out anharmonicity, expansion, the glass transition and the configurational entropy.", "heat_capacity_j_per_g_k": {"100 K": 0.18, "150 K": 0.279, "200 K": 0.357, "250 K": 0.415, "300 K": 0.457, "400 K": 0.511, "500 K": 0.541, "600 K": 0.56}, "vibrational_entropy_at_300_k_j_per_k_and_mole_of_atoms": 19.0, "zero_point_energy_mev_per_atom": 69.3}, "vibrations": {"method": "Our sums over the same harmonic r²SCAN+rVV10 modes and Allen–Feldman diffusivities of our DFT code, with the cells pooled. A participation ratio is 1 where all atoms share a mode's energy equally.", "known_error": "They weren't checked against measurements. In four cells of various glasses, VASP's wavenumbers agreed within about 5 cm⁻¹ (root mean square). So small a cell describes the lowest band poorly, and overstates a localised mode's participation ratio.", "columns": ["per cent of the modes", "their mean diffusivity in mm²/s", "per cent of the conductivity at 300 K", "their mean participation ratio at Γ", "per cent of the infrared intensity at Γ, by the Born charges of every cell"], "by_wavenumber_per_cm": {"0 to 50": [1.1, 1.215, 4.9, 0.22, 0.2], "50 to 100": [5.9, 0.606, 12.9, 0.3, 0.9], "100 to 150": [9.0, 0.477, 15.3, 0.32, 1.5], "150 to 200": [9.3, 0.42, 13.5, 0.39, 3.2], "200 to 250": [9.3, 0.389, 12.1, 0.43, 6.4], "250 to 300": [8.6, 0.337, 9.2, 0.42, 8.6], "300 to 350": [7.5, 0.288, 6.5, 0.39, 8.9], "350 to 400": [7.1, 0.252, 5.0, 0.36, 10.4], "400 to 450": [6.7, 0.241, 4.2, 0.32, 12.5], "450 to 500": [6.6, 0.265, 4.2, 0.3, 12.4], "500 to 550": [6.1, 0.259, 3.5, 0.29, 11.8], "550 to 600": [5.4, 0.253, 2.7, 0.25, 7.5], "600 to 650": [4.7, 0.264, 2.2, 0.23, 6.0], "650 to 700": [4.3, 0.252, 1.8, 0.21, 4.1], "700 to 750": [4.2, 0.211, 1.3, 0.19, 2.8], "750 to 800": [3.1, 0.129, 0.5, 0.1, 1.9], "800 to 850": [0.9, 0.054, 0.1, 0.04, 0.6], "850 to 900": [0.2, 0.034, 0.0, 0.02, 0.3]}}, "dielectric_response": {"method": "Perturbation theory in r²SCAN+rVV10 by our DFT code, on a shifted 2×2×2 mesh, with the ions' part from the harmonic modes at Γ. One soft mode can dominate that part in a cell, so these are medians over every cell.", "known_error": "These weren't themselves checked against measurements. In 356 oxide cells both constants were a median 2% above those of a method in VASP, whose static constant erred by about 25% against measured oxides. That one was 1.6 to 1.8 times too high for five of nine films with much La or Zr, and only 0.4 to 0.6 of the four highest measured constants, those of Nb₂O₅, SrTa₂O₆, LaLuO₃ and a bismuth borate.", "electronic_dielectric_constant": 3.94, "static_dielectric_constant": 16.0, "mean_born_charges_e": {"Ga": 3.05, "Mg": 2.15, "O": -2.16, "Sn": 4.05, "Zr": 4.91}}, "run_times": ["r²SCAN+rVV10 relaxation, perturbation theory with a field and Allen–Feldman sums in our DFT code, 6 runs (97 to 105 atoms): 534 to 651 s each on 16 vCPUs (AMD EPYC)."]}